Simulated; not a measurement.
{"formula": "ZnBeS2", "space_group": "Pmc2_1", "property": "electric field gradients and quadrupole couplings", "method": {"name": "r²SCAN", "program": "dft", "known_error": "In our tests on 74 crystals, 83 quadrupole couplings of various elements lay typically 10% from the measured ones, and within 25% four times in five, though small ones can be far off."}, "notes": ["The gradients are for atoms at rest. Vzz is the tensor's principal value of largest size. A coupling is the size of eQVzz/h, for the isotope's tabulated quadrupole moment Q (Stone, IAEA, INDC(NDS)-0833, 2021). A site's number counts its element's sites in the structure's order.", "The remaining notes are on the crystal's structure and ground state.", "The gap in r²SCAN is typically 20 to 30% too narrow, by our tests."], "caution": "Some of these results are doubtful; see the notes after them.", "structure": {"cell": {"a": 3.6, "b": 6.298, "c": 5.957}, "sites": [["Zn", "2a", 0, 0.1714, 0], ["Be", "2b", 0.5, 0.34, 0.4966], ["S", "2a", 0, 0.1832, 0.3898], ["S", "2b", 0.5, 0.3544, 0.8529]], "relaxed_in": "r²SCAN", "starting_structure": "a calculated one from the Alexandria database"}, "values": {"sites": {"Zn": {"Vzz_1e21_V_per_m2": -1.38, "asymmetry": 0.15, "Vzz_axis": "at 51° to its shortest bond (to S)", "isotope": "67Zn", "quadrupole_coupling_size_MHz": 4.06, "highest_NQR_line_MHz": 1.21}, "Be": {"Vzz_1e21_V_per_m2": 0.066, "asymmetry": 0.92, "isotope": "9Be", "quadrupole_coupling_size_MHz": 0.085, "highest_NQR_line_MHz": 0.048}, "S1": {"Vzz_1e21_V_per_m2": 0.54, "asymmetry": 0.27, "isotope": "33S", "quadrupole_coupling_size_MHz": 0.904, "highest_NQR_line_MHz": 0.457}, "S2": {"Vzz_1e21_V_per_m2": 1.45, "asymmetry": 0.62, "isotope": "33S", "quadrupole_coupling_size_MHz": 2.44, "highest_NQR_line_MHz": 1.29}}}, "ground_state": {"method": "r²SCAN", "program": "dft", "energy_above_hull_meV_per_atom": 26, "magnetic_order": "none"}, "notes_on_the_results": {"notes": ["Among the atoms of Zn, Vzz lies along 2 different directions.", "Where the asymmetry is near 1, Vzz's sign and axis say little."]}, "run_times": {"this_property": ["r²SCAN single point with electric field gradients (8 atoms, 300 k-points): 13 s on 4 vCPUs (AMD EPYC)."]}}